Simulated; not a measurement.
{"formula": "La9Al3O2", "space_group": "P-3m1", "property": "surface energy and work function", "of": {"face": "(0 0 0 1)", "termination": "La3Al, with O at 1.51 Å beneath it as cut"}, "method": {"name": "r²SCAN on a slab", "program": "dft", "known_error": "In our r²SCAN tests, work functions were 0.2 eV too low on average and up to 0.7 (37 faces of 16 crystals), and five elements' mean surface energies within 21% of measurement; compounds' are untested."}, "notes": ["The surface stress is rough: in our test on one face of a metal, it went from 0.8 to 1.9 N/m with the mesh and the thickness.", "The cut breaks 13.6 La–Al (3.56 Å) and 13.6 La–La (3.59 Å) bonds per nm², for the two new faces together.", "The slab is bare and stoichiometric. A learned potential (PET-OMat) chose its cut and starting positions, from which r²SCAN relaxed it. A reconstruction may have been missed, and no other thickness was tried."], "values": {"surface_energy_J_per_m2": 0.9, "work_function_eV": 2.98, "tensile_surface_stress_averaged_over_directions_N_per_m": 1.2, "outer_atoms_move_out_from_slab_middle_A": {"La": 0.04, "Al": -0.22}}, "structure": {"cell": {"a": 7.141, "c": 8.758}, "sites": [["La", "3e", 0.5, 0, 0], ["La", "6i", 0.1682, 0.8318, 0.3327], ["Al", "1a", 0, 0, 0], ["Al", "2d", "1/3", "2/3", 0.6661], ["O", "2d", "1/3", "2/3", 0.1607]], "relaxed_in": "r²SCAN", "starting_structure": "a guess, made by putting other elements into a known structure and scaling its cell", "slab": {"atoms": 28, "thickness_A": 17.5, "surface_cell": {"a": 7.14, "b": 7.14, "gamma": 120.0}}}, "ground_state": {"method": "r²SCAN", "program": "dft", "energy_above_hull_meV_per_atom": 78, "magnetic_order": "none"}, "run_times": {"this_property": ["The learned potential PET-OMat, first guess at the structure, which DFT may not use (14 atoms): 8 s on 4 vCPUs (Intel Xeon).", "The learned potential PET-OMat, screening and relaxations of candidate slabs, 3 runs (at most 112 atoms): from 36 s (1 face) to 7.2 min (13 faces) on 16 vCPUs (AMD EPYC), summing to 9.5 min.", "r²SCAN relaxation in a fixed cell, 4 runs (cell with vacuum): from 29 s (28 atoms, 36 k-points, 5 steps) to 3.1 min (42 atoms, 36 k-points, 5 steps) on 16 vCPUs (AMD EPYC), summing to 8.8 min.", "r²SCAN single point, 8 runs: from 14 s (14 atoms, 8×8×8 k-mesh) to 3.3 min (42 atoms, 64 k-points, cell with vacuum) on 16 vCPUs (AMD EPYC), summing to 12 min.", "Together these used 8.1 vCPU-hours.", "These runs were for 4 cuts of its faces together."]}}